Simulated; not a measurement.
{"defect": "a regular Si atom, as a place where a carrier may trap itself", "place": "4.0 Å into the amorphous SiO₂ from interface 2, Si(001) under SiO₂", "stack": "SiO₂ on Si(001)", "series": ["regular sites of one stack as traps, in a stack of SiO₂ on Si(001)"], "model": "The clean cell has 258 atoms and is 12.2 × 12.2 Å in the plane. It repeats 18 Å of Si and 12 Å of amorphous SiO₂, with no vacuum. In the plane the Si has r²SCAN's lattice constant (a = 5.444 Å). The film is one small, fully bonded network of about 2.3 g/cm³, which stands in for the glass. The channel's atoms with one, two and three bonds to O number 2, 6 and 2 at interface 1, and 4, 5 and 2 at interface 2. The cell is one of 48 networks that were annealed by switching bonds under a model of springs, with six H atoms on chosen sorts of site. The learned potential PET-MAD relaxed the lowest, and r²SCAN chose among eight for a low energy, a clean gap, a small field in the channel and a usual density. The cell was aged until 47 anneals and pushes with PET-MAD proposed nothing that r²SCAN put 0.01 eV lower. r²SCAN then relaxed its atoms and its period. A real interface has many local structures, and this is only one.", "method": "Plane-wave PAW DFT in our DFT code, with waves that fade out about a cutoff of 510 eV and end at 561, the one k-point (¼, ¼, ¼) and 0.01 eV of Gaussian smearing. The meta-GGA r²SCAN and the screened hybrid HSE06 each relaxed all the atoms, at a fixed lattice. The learned potential PET-MAD, which knows no charge, relaxed 40 starts near this site and proposed 8 forms. Rough neutral single points, and then the relaxed states' orbitals, suggested which charges could be stable with the Fermi level between about -1.6 and 2.7 eV on HSE06's scale below. No charge past ±4 was tried, nor past ±2 in a cell that differs from the clean one only by an O atom or an added H. r²SCAN relaxed the likeliest forms, and some that were built by rule, with the charge 0 or −1. In each charge that it held, it also relaxed any new form among the lowest two that another learned potential found from those forms and 32 or more distortions. That search had two rounds, whose starts and forms are counted together, repeats included. The second had more and other distortions, and handed up to twice as many forms to r²SCAN. HSE06 relaxed the lowest of them and further starts, with the charge 0 or −1. Each charge's lowest state was then solved again, in every functional, with a free spin and a search for lower electronic states. A charge counts only if it stays at the defect. Its periodic images are removed by this study's own solution of Komsa and Pasquarello's model, with a Gaussian charge and a fitted dipole between layers of calculated permittivity, lined up at the far atoms. As a check, HSE06 relaxed each state again in a cell of twice the area, without that search. A layer's band edges are calculated apart, in the same functional on a k-mesh, and lined up by the potential at its inner atoms. They are the bulk material's, and lack a thin layer's confinement, though a monolayer's are those of the lone sheet. A crystal's have r²SCAN's shift from spin–orbit coupling, which nothing else has, and a glass's lie in the tails of its bands. No energy has vibrations or temperature.", "known_errors": "Against 10 measured levels of dangling bonds at Si and SiC under SiO₂, HSE06 was 0.58 eV off on average (28% of the gap). That failed our check, as it did no better between like cases than predicting no change. On Si its +1/0 levels were on average 0.31 eV too low (28%), and its 0/−1 levels 0.13 eV too high (12%). On SiC those of a C adatom over a second-layer C, which may not be the measured centre, were 2.01 eV too high (62%). Against 46 measured levels of main-group defects in bulk crystals, placed in the middle of such stacks' channels, HSE06 gave a value for 43, and was 0.13 eV off on average (7% of the gap). That missed our marks, but beat predicting no change between like cases. Against 24 measured levels of transition metals placed likewise, HSE06 was 0.18 eV off on average (13% of the gap). That passed our check. Against 9 measured levels in insulators, which are less surely assigned, HSE06 gave a value for 7, and was 0.54 eV off on average (8% of the insulator's calculated gap), mostly too low. That missed our marks, but beat predicting no change between like cases. Against 36 measured valence offsets at insulators, HSE06 was 0.73 eV off on average (36% of their size), mostly too low. That missed our marks, but beat predicting no change between like cases. HSE06's isotropic hyperfine couplings were a median of 22% from 9 measured ones. That missed our marks, but beat predicting no change between like cases. This stack's HSE06 barrier for holes from Si into amorphous SiO₂, as a mean over its interfaces, is 0.74 eV (17%) under the median of 4 laboratories' measurements. This stack's HSE06 barrier for electrons from the valence edge of Si into amorphous SiO₂, as a mean over its interfaces, is 0.49 eV (12%) under the median of 2 laboratories' measurements. A 4×4 k-mesh moved r²SCAN's formation energies of seven defects by up to 0.03 eV (about 1%) in a stack on Si that is 12 Å wide, and a Si vacancy's by 0.18 eV (about 5%) in one of 11 Å. The search for forms had one round unless the method says two, and it can miss a lower one, above all in a glass. After one round, a harder search put some charge over 0.1 eV lower in r²SCAN in 18 of 70 random defects, by 0.55 eV on average (19% of those formation energies) and up to 1.3. After two, a third round did so in 8 of 50 others, by 0.47 eV on average (23% of those formation energies) and up to 1.0. A state with fewer than two unpaired electrons had our DFT code's light search for lower electronic states, and its standard one lowered none of 180 such states. In 139 defects, VASP's r²SCAN levels on the same structures differed by 0.02 eV on average (0.8% of the first layer's HSE06 gap).", "notes": ["The clean stack has this site as it stands, so the formation energies are only those of charging or reshaping it.", "None of the other charges that were tried gave HSE06 a deep level in that range. This cell can't show a shallow level.", "The defect may have further levels in its own layer's wider gap, since a charge whose orbital lies in the bands of Si can't be kept on it here."], "conventions": "Edges, levels and orbitals count from each functional's own valence edge of Si, where that layer comes nearest to the defect. A formation energy has the Fermi level there. Atoms keep their numbers in the clean stack. The near atoms' places count from the defect's centre, with z across the layers. Each is at its periodic image nearest that, so a bond may cross the cell's edge. An IAO charge is an atom's charge in our DFT code's intrinsic atomic orbitals.", "the_site_in_the_clean_stack_in_HSE06": {"atoms": [{"atom": "Si147", "bonds_angstrom": ["O 1.612", "O 1.620", "O 1.624", "O 1.624"], "bond_angles_degrees": [105.7, 106.3, 107.6, 108.7, 109.9, 118.4], "iao_charge": 1.84}]}, "band_edges_eV": {"HSE06": {"Si": {"valence": 0.0, "conduction": 1.13}, "amorphous SiO₂": {"valence": -3.79, "conduction": 3.68}}, "HISS": {"Si": {"valence": 0.0, "conduction": 1.41}, "amorphous SiO₂": {"valence": -4.3, "conduction": 4.24}}, "TASK": {"Si": {"valence": 0.0, "conduction": 1.0}, "amorphous SiO₂": {"valence": -3.59, "conduction": 4.91}}, "r²SCAN": {"Si": {"valence": 0.0, "conduction": 0.76}, "amorphous SiO₂": {"valence": -3.2, "conduction": 3.16}}, "G₀W₀ from HSE06, in the bulk crystal, on HSE06's scale, with no like correction to the defect's levels": {"known_error": "G₀W₀'s edges aren't shown to be better than the hybrids'. It has no vertex terms or vibrations, its gap of Si is 1.41 eV, or 26% over the 1.12 measured at room temperature, and a start from r²SCAN made seven crystals' gaps 6 to 15% narrower.", "Si": {"valence": -0.55, "conduction": 0.86}}}, "lowest held charges as the Fermi level rises through the gap of Si": {"HSE06": ["0"], "HISS": ["0"], "TASK": ["0"], "r²SCAN": ["0"]}, "charge_states": [{"charge": "0", "formation_energy_eV": {"HSE06": 0.0, "HISS": 0.0, "r²SCAN": 0.0}, "in_HSE06": {"net_spin_moment_mu_B": 0, "atoms": [{"atom": "Si147", "bonds_angstrom": {"O240": 1.612, "O258": 1.62, "O242": 1.624, "O249": 1.624}, "bond_angles_degrees": [105.7, 106.3, 107.6, 108.7, 109.9, 118.4], "iao_charge": 1.84, "iao_charge_in_the_clean_stack": 1.84}], "largest_move_of_a_host_atom_angstrom": {"within 5 Å": 0.0, "beyond": 0.0}, "included_correction_for_periodic_images_eV": 0.0, "near_atoms_angstrom": {"Si147": [0.0, 0.0, 0.0], "O240": [0.22, -1.27, 0.96], "O258": [1.15, 0.36, -1.08], "O242": [-0.17, 1.29, 0.98], "O249": [-1.39, -0.28, -0.79], "Si168": [-2.86, -0.13, -0.15], "Si171": [-1.52, 1.82, 1.71], "Si157": [1.25, 1.03, -2.55], "O233": [-2.76, 1.2, 0.82], "Si143": [0.23, -2.8, 1.49], "O177": [0.26, 0.25, -3.56], "O224": [-3.33, -1.54, 0.53], "O220": [0.81, 2.58, -2.6], "O234": [-1.8, 1.11, 3.14], "O192": [1.91, -2.86, -1.58], "O215": [1.73, -3.29, 1.11], "O237": [-0.82, -3.76, 0.74]}}, "change of HSE06's formation energy in a cell of twice the area, eV": 0.0}], "charges_tried_and_not_held": {"HSE06": {"−1": "an electron lay in the stack's own empty states, wholly or in part"}, "r²SCAN": {"−1": "an electron lay in the stack's own empty states, wholly or in part"}}, "run_times": ["r²SCAN relaxation in our DFT code (258 atoms): 66 s on 16 vCPUs (AMD EPYC).", "search of the defect's forms with the learned potential PET-MAD, 2 runs (258 atoms): 184 to 384 s each on 16 vCPUs (AMD EPYC).", "r²SCAN single point with a search for lower states in our DFT code (258 atoms): 119 s on 16 vCPUs (AMD EPYC).", "r²SCAN rough single points on the proposed forms in our DFT code (258 atoms): 133 s on 16 vCPUs (AMD EPYC 9755).", "r²SCAN relaxation in our DFT code, 3 runs (258 atoms): 10 to 21 s each on one H100.", "relaxations with a learned potential, and not DFT, 2 runs (258 atoms): 7 to 13 s each on one shared H100.", "r²SCAN single point with a search for lower states in our DFT code (258 atoms): 11 s on one H100.", "HSE06 relaxation in our DFT code, 4 runs (258 to 516 atoms): 15 to 57 s each on one H100.", "HSE06 single point with a search for lower states in our DFT code (258 atoms): 34 s on one H200.", "HSE06 single point with a search for lower states in our DFT code (258 atoms): 33 s on one H100.", "HISS single point with a search for lower states in our DFT code (258 atoms): 49 s on one H100.", "HISS single point with a search for lower states in our DFT code (258 atoms): 60 s on one H200.", "TASK single point with a search for lower states in our DFT code (258 atoms): 12 s on one H100.", "TASK single point with a search for lower states in our DFT code (258 atoms): 103 s on 16 vCPUs (AMD EPYC).", "HSE06 relaxation in our DFT code (516 atoms): 35 s on one H200."]}